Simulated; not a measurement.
{"formula": "Ba4In2F", "space_group": "I4/mmm", "property": "magnetic moments under pressure", "method": {"name": "r²SCAN, from cells of slightly less and more volume with the shape and atoms relaxed, at 0 K", "program": "dft", "known_error": "In our tests of r²SCAN on three strongly magnetic metals, the net moment's fall with pressure was within 12% of the measured one in two of them, but three times too small in YFe₂, and in 29 crystals whose d ln m/d ln V was 1 or more, another meta-GGA found no magnetic order in half, and typically differed by a factor of two in the rest."}, "caution": "The crystal's structure or ground state is in some doubt; see the notes after the results.", "values": {"log_moment_slope_with_log_volume": 2.66, "hydrostatic_bulk_modulus_GPa": 23.2}, "structure": {"cell": {"a": 5.489, "c": 18.386}, "sites": [["Ba", "4c", 0, 0.5, 0], ["Ba", "4e", 0, 0, 0.1838], ["In", "4e", 0, 0, 0.3736], ["F", "2a", 0, 0, 0]], "relaxed_in": "r²SCAN", "starting_structure": "a calculated one from the Alexandria database"}, "ground_state": {"method": "r²SCAN", "program": "dft", "energy_above_hull_meV_per_atom": 78, "magnetic_order": "antiferromagnetic"}, "notes_on_the_results": {"notes": ["With 2% less and more volume (steps of 0.02 in ln V), and the shape and atoms relaxed, in the same magnetic order, the pressure changes by +0.48 and −0.44 GPa, which is a bulk modulus of 23.2 GPa. Each 1% of volume changes a by 0.29% and c by 0.42%.", "The integral of the spin density's size, which is 0.21 μB per atom, changes by −5.13% when squeezed and by +5.52% when stretched, so d ln m/d ln V is 2.66.", "The remaining notes are on the crystal's structure and ground state.", "Only some starts reach its moments, and DFT often gives such a metal moments that the real one lacks, so this one's may not be real."]}, "run_times": {"this_property": ["r²SCAN relaxation in a fixed cell, 5 runs (14 atoms, 243 k-points, spin-polarised): from 53 s (2 steps) to 1.8 min (3 steps) on 16 vCPUs (Intel Xeon), summing to 6.3 min."]}}